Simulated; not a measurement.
{"material": "amorphous SiO₂/largely crystalline HfO₂ with an oxide layer of 75% Ba and 25% W", "family": "dipole layers between amorphous silica and largely crystalline hafnia", "design": {"dopant": "W", "codopant": "Ba", "share": 75}, "added_cations_1e14_per_cm2": {"Ba": 5.44, "W": 1.81}, "method": "Learned potentials made this structure. NEP89 quenched the two films, and PET-MAD relaxed them, and then, with every mass set to 25 u, melted the middle of the stack at 5000 K, held it at 3200 K for 4.5 ps, cooled it to 1400 K in 9 ps and then to 100 K, and relaxed it. r²SCAN at 500 eV (PAW, Γ point, dipole correction) then relaxed it for up to 12 steps, towards 0.12 eV/Å. Atoms tagged 0 stayed where the potentials put them, and those tagged 2 moved as one body. The undoped stacks' and crystalline oxides' values were calculated beforehand in the DFT code, with the same PAW files. A threshold shift is the vacuum step of a blank, which is the same stack with a layer of HfO₂, less this stack's.", "check_against_measurements": "This method missed its check: for six elements, differences between mean shifts were 0.32 V off, where 0.25 was allowed and predicting no change gives 0.44. That supports a large change's direction, and not its size. The other quantities are unchecked. No measured shift was compared for Ba. No measured shift was compared for W.", "limits": "There is no silicon channel, gate metal or fixed charge, and the layer was put at the interface by hand. The potentials have no explicit long-range electrostatics. PET-MAD's energies favour large dipoles more than r²SCAN's do, so it probably exaggerates differences between layers. The slab's free faces can set its gap. The melt's height is fixed by an assumed volume for each oxide, which the added thickness mostly repeats.", "note": "This is one small glass. Its step scatters from glass to glass by 0.6 to 1.2 V, depending on the layer, so only the mean of many is a prediction. A state's shares are as the DFT code divides it among the atoms, and another division would give other shares.", "zero_of_the_shifts": "The blank only adds HfO₂ to HfO₂, which should shift nothing, yet its vacuum step lies 0.26 ± 0.05 V from that of the stack with no layer, for an unknown cause. So the zero of these shifts is unsure by about that much, and those from the blank were mostly more negative than the measured ones.", "threshold_shift_of_all_cells_V": {"mean": -1.109, "standard_error": 0.077, "cells": 126, "mean_from_the_stack_with_no_layer": -0.844}, "r2SCAN": {"vacuum_step_hafnia_less_silica_eV": -0.431, "slab_gap_eV": 3.263, "highest_filled_state_shares": {"O": 0.95, "Si": 0.0, "Hf": 0.05, "Ba": 0.0, "W": 0.0}, "lowest_empty_state_shares": {"O": 0.4, "Si": 0.0, "Hf": 0.04, "Ba": 0.03, "W": 0.52}, "threshold_shift_V": -1.246, "largest_force_left_eV_per_angstrom": 0.1, "dopants": {"Ba": {"effective_coordination_number": 5.33, "oxygen_bond_angstrom": 2.738, "share_of_its_oxygens_on_Si": 0.34, "share_of_its_oxygens_on_Hf": 0.62}, "W": {"effective_coordination_number": 4.35, "oxygen_bond_angstrom": 1.827, "share_of_its_oxygens_on_Si": 0.0, "share_of_its_oxygens_on_Hf": 0.67}}, "Si_O_Si_bridges": 45, "oxygens_on_one_Si": 7, "O_O_bonds": 0}, "structure_from_the_learned_potentials": {"cell_angstrom": [10.5, 10.5, 30.0], "elements": "O O O O Si O O Si Si Si O O Si O O O O Si Si O O O O O Si Si O Si O O O O O Si Si Si O Si Si Si Si O O O O O O Si O O O O O O O O O O Si Si Si O O Si O O Si O O O Si O O O Hf O O Hf O O O Hf O O Hf O Hf Hf O O O O Hf Hf Hf O O O Hf Hf O O O O O O O Hf Hf Hf Hf O O Hf Hf O O O O Hf O O Hf Hf O Hf O Hf O O O Hf O O O O O O Hf O O O O O O O Ba O O Ba Ba W Ba W Ba O O O O O O O Ba O", "tags": "01001011111001110110111010011010100000000111001001101010000100000110111021211212122221222112111221122222221111111222111112112112121212122222121111111111111111111111", "positions_angstrom": [[6.782, 2.084, 7.582], [9.417, 8.614, 10.757], [2.41, 1.189, 8.38], [6.141, 0.869, 5.343], [1.507, 8.558, 12.795], [6.708, 7.78, 6.611], [5.93, 7.335, 13.061], [10.41, 2.151, 10.965], [10.432, 5.172, 9.863], [6.637, 8.323, 12.042], [2.482, 5.571, 12.769], [4.824, 8.987, 5.463], [7.979, 6.825, 7.029], [2.859, 9.707, 16.629], [3.945, 6.031, 10.386], [1.218, 5.901, 10.528], [10.348, 5.186, 8.264], [2.341, 0.494, 9.852], [8.544, 7.502, 9.982], [9.706, 1.882, 7.985], [1.365, 1.507, 10.666], [8.049, 8.709, 12.795], [9.11, 5.997, 10.428], [5.014, 4.557, 7.779], [5.209, 0.564, 11.159], [10.426, 5.354, 6.649], [1.465, 5.712, 6.197], [2.574, 4.132, 13.54], [2.048, 9.436, 9.448], [2.702, 5.34, 8.475], [10.325, 3.645, 10.33], [10.083, 3.88, 6.092], [9.924, 2.378, 12.477], [9.359, 0.531, 8.819], [7.016, 2.098, 5.969], [4.957, 0.007, 6.071], [5.346, 5.989, 5.521], [6.513, 0.741, 8.439], [1.21, 9.049, 8.103], [5.143, 7.518, 6.131], [9.977, 2.309, 6.438], [7.032, 7.578, 10.626], [9.617, 10.247, 13.747], [1.211, 3.48, 14.225], [9.336, 6.486, 6.153], [7.905, 10.429, 8.458], [3.69, 0.377, 10.718], [2.366, 6.455, 7.348], [0.948, 1.643, 6.103], [5.85, 9.734, 11.821], [6.097, 1.042, 9.92], [7.331, 5.355, 7.218], [0.05, 7.774, 13.151], [8.602, 1.874, 5.629], [4.448, 3.604, 10.098], [1.222, 7.476, 7.893], [6.362, 3.542, 5.569], [3.753, 7.246, 6.994], [2.174, 0.802, 6.783], [2.598, 6.294, 11.284], [5.979, 4.816, 6.499], [10.334, 9.829, 8.378], [5.356, 10.391, 7.668], [4.13, 4.898, 9.096], [1.809, 9.721, 6.755], [2.588, 7.825, 11.828], [4.782, 3.35, 11.732], [3.577, 0.885, 5.963], [9.36, 1.066, 10.34], [3.304, 3.209, 12.451], [9.681, 9.079, 12.419], [8.545, 7.534, 8.349], [7.69, 5.495, 22.831], [6.973, 4.247, 20.027], [2.438, 6.614, 23.128], [4.17, 7.0, 18.695], [0.989, 6.557, 18.329], [9.44, 1.362, 23.129], [9.419, 3.36, 19.498], [7.688, 8.021, 22.639], [4.006, 1.73, 18.741], [4.188, 4.03, 24.228], [4.18, 2.773, 22.645], [5.939, 7.986, 24.591], [2.438, 1.365, 23.129], [4.179, 4.321, 19.859], [5.94, 6.612, 23.123], [4.188, 9.279, 24.226], [2.441, 5.18, 24.657], [0.576, 1.215, 18.86], [3.349, 4.428, 14.932], [0.686, 8.02, 22.641], [7.161, 9.909, 18.101], [4.036, 10.365, 18.244], [4.159, 2.546, 20.569], [5.942, 5.178, 24.651], [0.687, 2.771, 22.646], [2.41, 1.677, 21.031], [1.999, 3.268, 16.194], [5.94, 1.363, 23.127], [9.44, 2.735, 24.599], [2.436, 7.987, 24.597], [5.939, 10.427, 24.654], [2.44, 10.429, 24.655], [4.188, 0.248, 22.835], [7.688, 2.77, 22.643], [2.924, 4.409, 17.482], [10.293, 4.962, 18.579], [7.76, 2.473, 20.428], [0.592, 2.42, 20.433], [4.293, 8.027, 20.396], [8.333, 5.57, 18.142], [5.562, 9.494, 19.339], [0.689, 9.276, 24.226], [7.69, 9.275, 24.224], [9.44, 10.425, 24.656], [8.911, 1.913, 15.479], [6.228, 5.836, 16.291], [5.93, 6.883, 20.993], [9.708, 1.561, 17.447], [7.781, 1.376, 18.648], [7.69, 0.246, 22.837], [10.43, 1.538, 14.206], [7.568, 6.158, 20.121], [9.438, 7.984, 24.594], [2.8, 5.618, 19.157], [2.638, 6.832, 20.881], [7.691, 4.029, 24.224], [5.935, 1.661, 20.962], [9.438, 5.178, 24.653], [0.179, 3.689, 17.104], [0.69, 4.027, 24.23], [1.271, 4.264, 19.84], [5.938, 2.738, 24.595], [2.994, 9.445, 19.686], [0.69, 0.244, 22.836], [0.691, 5.493, 22.837], [2.438, 2.737, 24.601], [9.441, 6.612, 23.124], [4.18, 8.023, 22.641], [9.421, 1.41, 21.084], [4.188, 5.497, 22.836], [9.125, 10.113, 17.31], [6.975, 8.534, 16.374], [7.598, 7.798, 18.658], [4.508, 10.222, 14.322], [7.858, 5.395, 12.961], [3.515, 1.813, 15.895], [5.748, 0.265, 17.047], [0.301, 8.516, 16.085], [5.433, 3.481, 17.427], [7.555, 6.864, 16.892], [7.072, 0.174, 14.559], [3.021, 0.246, 15.054], [4.221, 7.024, 14.806], [5.374, 1.837, 12.133], [0.736, 9.727, 11.994], [1.94, 0.882, 13.781], [9.364, 6.416, 20.801], [5.799, 4.382, 12.361], [8.9, 6.69, 15.759], [0.894, 1.334, 16.099], [0.562, 8.699, 20.21], [2.193, 8.828, 14.253]]}, "structure_after_r2SCAN": {"cell_angstrom": [10.5, 10.5, 30.0], "elements": "O O O O Si O O Si Si Si O O Si O O O O Si Si O O O O O Si Si O Si O O O O O Si Si Si O Si Si Si Si O O O O O O Si O O O O O O O O O O Si Si Si O O Si O O Si O O O Si O O O Hf O O Hf O O O Hf O O Hf O Hf Hf O O O O Hf Hf Hf O O O Hf Hf O O O O O O O Hf Hf Hf Hf O O Hf Hf O O O O Hf O O Hf Hf O Hf O Hf O O O Hf O O O O O O Hf O O O O O O O Ba O O Ba Ba W Ba W Ba O O O O O O O Ba O", "tags": "01001011111001110110111010011010100000000111001001101010000100000110111021211212122221222112111221122222221111111222111112112112121212122222121111111111111111111111", "positions_angstrom": [[6.782, 2.084, 7.582], [9.409, 8.637, 10.709], [2.41, 1.189, 8.38], [6.141, 0.869, 5.343], [1.526, 8.55, 12.698], [6.708, 7.78, 6.611], [5.928, 7.331, 13.02], [10.402, 2.158, 10.956], [10.439, 5.171, 9.862], [6.644, 8.308, 12.005], [2.495, 5.601, 12.728], [4.824, 8.987, 5.463], [7.979, 6.825, 7.029], [2.996, 9.616, 16.47], [3.975, 6.034, 10.358], [1.235, 5.89, 10.504], [10.348, 5.186, 8.264], [2.338, 0.494, 9.856], [8.548, 7.498, 9.973], [9.706, 1.882, 7.985], [1.358, 1.519, 10.648], [8.068, 8.677, 12.752], [9.132, 6.008, 10.427], [5.014, 4.557, 7.779], [5.21, 0.564, 11.148], [10.426, 5.354, 6.649], [1.465, 5.712, 6.197], [2.605, 4.153, 13.474], [2.063, 9.437, 9.431], [2.702, 5.34, 8.475], [10.327, 3.647, 10.32], [10.083, 3.88, 6.092], [9.912, 2.383, 12.462], [9.359, 0.531, 8.819], [7.016, 2.098, 5.969], [4.957, 0.007, 6.071], [5.346, 5.989, 5.521], [6.513, 0.741, 8.439], [1.21, 9.049, 8.103], [5.143, 7.518, 6.131], [9.977, 2.309, 6.438], [7.035, 7.555, 10.595], [9.645, 10.251, 13.647], [1.272, 3.438, 14.126], [9.336, 6.486, 6.153], [7.905, 10.429, 8.458], [3.686, 0.376, 10.722], [2.366, 6.455, 7.348], [0.948, 1.643, 6.103], [5.894, 9.731, 11.746], [6.077, 1.074, 9.904], [7.331, 5.355, 7.218], [0.077, 7.766, 13.068], [8.602, 1.874, 5.629], [4.468, 3.602, 10.074], [1.222, 7.476, 7.893], [6.362, 3.542, 5.569], [3.753, 7.246, 6.994], [2.174, 0.802, 6.783], [2.62, 6.302, 11.244], [5.979, 4.816, 6.499], [10.334, 9.829, 8.378], [5.356, 10.391, 7.668], [4.13, 4.898, 9.096], [1.809, 9.721, 6.755], [2.612, 7.841, 11.726], [4.823, 3.352, 11.703], [3.577, 0.885, 5.963], [9.35, 1.072, 10.335], [3.337, 3.238, 12.387], [9.702, 9.074, 12.36], [8.545, 7.534, 8.349], [7.898, 5.3, 22.627], [7.184, 4.043, 19.816], [2.646, 6.42, 22.924], [4.333, 6.808, 18.5], [1.161, 6.394, 18.152], [9.648, 1.168, 22.925], [9.598, 2.99, 19.063], [7.896, 7.827, 22.435], [4.239, 1.569, 18.546], [4.396, 3.836, 24.024], [4.388, 2.579, 22.44], [6.146, 7.792, 24.386], [2.646, 1.171, 22.925], [4.329, 4.159, 19.777], [6.148, 6.418, 22.918], [4.395, 9.085, 24.021], [2.649, 4.986, 24.453], [0.827, 0.996, 18.681], [3.379, 4.463, 14.86], [0.893, 7.826, 22.437], [7.328, 9.718, 17.894], [4.216, 10.207, 18.061], [4.368, 2.355, 20.379], [6.149, 4.984, 24.447], [0.894, 2.577, 22.442], [2.614, 1.49, 20.825], [2.101, 3.208, 16.092], [6.147, 1.169, 22.923], [9.647, 2.541, 24.395], [2.644, 7.793, 24.393], [6.146, 10.233, 24.45], [2.647, 10.235, 24.451], [4.396, 0.054, 22.631], [7.896, 2.576, 22.439], [3.165, 4.187, 17.397], [10.399, 4.892, 18.541], [7.941, 2.262, 20.224], [0.81, 2.223, 20.223], [4.485, 7.852, 20.198], [8.409, 5.356, 17.887], [5.736, 9.293, 19.138], [0.896, 9.082, 24.022], [7.897, 9.081, 24.02], [9.647, 10.231, 24.452], [8.992, 1.876, 15.462], [6.384, 5.703, 15.99], [6.113, 6.699, 20.792], [9.84, 1.513, 17.404], [7.851, 1.163, 18.496], [7.897, 0.052, 22.633], [10.49, 1.525, 14.162], [7.695, 5.961, 19.862], [9.646, 7.79, 24.39], [2.965, 5.43, 19.006], [2.822, 6.668, 20.702], [7.898, 3.835, 24.02], [6.139, 1.464, 20.778], [9.646, 4.984, 24.449], [0.36, 3.713, 16.958], [0.897, 3.833, 24.026], [1.38, 4.111, 19.708], [6.145, 2.544, 24.391], [3.185, 9.286, 19.517], [0.897, 0.05, 22.632], [0.899, 5.299, 22.633], [2.645, 2.543, 24.397], [9.648, 6.418, 22.92], [4.388, 7.829, 22.437], [9.628, 1.252, 20.881], [4.396, 5.302, 22.632], [9.305, 10.009, 17.209], [7.201, 8.384, 16.154], [7.779, 7.612, 18.426], [4.553, 10.168, 14.11], [7.912, 5.431, 12.966], [3.644, 1.742, 15.708], [5.893, 0.052, 16.824], [0.393, 8.414, 15.985], [5.609, 3.32, 17.198], [7.722, 6.687, 16.648], [7.123, 0.182, 14.42], [3.094, 0.188, 14.893], [4.28, 7.024, 14.823], [5.386, 1.83, 12.126], [0.756, 9.717, 11.903], [1.978, 0.84, 13.66], [9.575, 6.033, 20.389], [5.85, 4.366, 12.332], [9.071, 6.506, 15.526], [1.008, 1.303, 16.001], [0.796, 8.593, 20.006], [2.222, 8.807, 14.15]]}, "run_times": ["melt and quench of 2 cells with the learned potential PET-MAD, 64 runs (164 atoms): 1,806 to 5,911 s each on 4 vCPUs (AMD EPYC, Intel Xeon).", "r²SCAN relaxation, 127 runs (164 atoms): 127 to 850 s each on 16 vCPUs (AMD EPYC, Intel Xeon).", "HSE06 single point, 4 runs (164 atoms): 457 to 719 s each on 16 vCPUs (AMD EPYC)."]}